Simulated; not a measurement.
{"formula": "LaHg2", "space_group": "P6/mmm", "property": "optical response and colour of a metal", "method": {"name": "r²SCAN", "program": "dft", "known_error": "In our tests on 21 metals, its reflectance near 633 nm missed the measured one by 4 percentage points in the median, but by 19 to 28 in copper, TiN and AuAl₂, and in an earlier test by 38 in VN."}, "notes": ["The spectrum is that of independent particles, without local fields or spin–orbit coupling. The free electrons' damping isn't calculated, but taken as 0.1 eV. The transitions between bands are smeared by 0.1 eV, and their lifetimes, which would smooth peaks and dips, are left out.", "A reflectance is a flat surface's at normal incidence, and the colour is that of its mirror reflection in daylight. They and ε are means over polarisations. The film is free-standing and has that mean ε, and the sunlight is AM1.5G. The sphere is far smaller than the wavelength, and a value for a range is a mean over photon energy. The dip is the lowest clear local minimum from 390 to 750 nm, and its place is only rough.", "These are the figures of the magnetic order that is given, and can change much with that order. The plasma energy and colour can be far off if the moments are false. r²SCAN misplaces the f levels of La, so the transitions from or to them are unreliable.", "The lowest plasmon is taken as the first energy at which ε₁ rises through zero with an ε₂ under 2, or under 5 if that zero is sharp. The strongest peak of energy loss can lie far higher.", "The remaining notes are on the crystal's structure and ground state.", "A measured crystal that otherwise matches it is reported with a distortion to a lower symmetry, which the calculated one lacks."], "caution": "The crystal's structure or ground state is in some doubt; see the notes after the results.", "structure": {"cell": {"a": 5.021, "c": 3.645}, "sites": [["La", "1a", 0, 0, 0], ["Hg", "2d", "1/3", "2/3", 0.5]], "relaxed_in": "r²SCAN", "starting_structure": "a measured one from the Crystallography Open Database"}, "values": {"unscreened_plasma_energy_of_free_electrons_eV": 4.72, "least_unscreened_plasma_energy_over_polarisations_eV": 4.04, "polarisation_of_plasmon_and_onset": "along c", "lowest_plasmon_eV": 6.77, "interband_onset_eV": null, "reflectance_percent": {"450 nm": 45, "550 nm": 59, "633 nm": 67, "650 nm": 67}, "permittivity_at_633_nm": {"ε1": -12, "ε2": 18}, "dip_in_reflectance": {"wavelength_nm": 460, "reflectance_percent": 44}, "interband_ε2": {"0.5 eV": 35, "0.75 eV": 33, "1 eV": 34, "1.25 eV": 26, "1.5 eV": 25, "2 eV": 16, "3 eV": 12, "5 eV": 7.7}, "plasmonic_quality_−ε1/ε2_at_633_nm": 0.65, "colour_CIELAB": {"L*": 81, "a*": 2, "b*": 14, "C*": 14}, "sunlight_absorbed_by_an_opaque_piece_percent": 39, "daylight_through_a_10_nm_film_percent": 32, "width_of_hyperbolic_range_eV": 0.0, "absorption_of_a_small_sphere_in_water_um2_per_um3": {"400 to 700 nm": 20, "700 to 1350 nm": 5.1}, "mean_interband_ε2_from_800_to_2500_nm": 31}, "ground_state": {"method": "r²SCAN", "program": "dft", "energy_above_hull_meV_per_atom": 0, "magnetic_order": "ferromagnetic"}, "notes_on_the_results": {"notes": ["The free electrons' plasma energy is 4.72 eV (4.0 across c and 5.8 along c). The plasmon is given for light polarised along c, where the crystal conducts best. With the transitions between bands, the lowest plasmon lies at 6.77 eV, where that polarisation's ε₁ rises through zero and ε₂, with the free electrons' part, is 1.8. By axis, the lowest plasmons are: none under 8 eV (a zero at 0.73 eV is too damped) across c and 6.77 eV along c.", "Up to 8 eV, the mean ε₂ of the transitions between bands has local peaks of 13 at 3.2 eV, 7.8 at 5.0 eV and 2.7 at 7.3 eV. For light polarised along c, the ε₂ of the transitions between bands is already over 1 at 0.3 eV, the lowest energy that is looked at, so no onset is given. A clear window, in which it stays under 1 just above the plasmon, is looked for only where the plasmon lies under 5 eV.", "At 633 nm, depending on the polarisation, it reflects 69% across c and 64% along c, a contrast of 5 points.", "Between 0.5 and 5 eV, a small sphere of it in water absorbs with its most prominent peak at 4.68 eV, where its cross-section for each volume is 88 μm² per μm³ and ε is −2.2 + 5.1i for the polarisation that absorbs most. The sphere's plasmon needs ε₁ near −3.5 and a small ε₂.", "From 6.78 eV to 8 eV, the highest that is looked at, ε₁ is negative for one polarisation and positive for another, and that is the widest of several such stretches. But to count as hyperbolic it has to be larger in size than ε₂ in both, and no such range is 0.05 eV wide. Within that stretch it comes nearest at 7.89 eV, where ε is −0.51 + 2.3i across c and 0.43 + 2.0i along c.", "The remaining notes are on the crystal's structure and ground state.", "The crystal's relaxation began in space group P-3m1 with 3 atoms in the primitive cell, and ended within 0.03 Å of the higher symmetry of space group P6/mmm.", "DFT often gives a metal weak moments that the real one lacks, so this one's may not be real."]}, "run_times": {"this_property": ["r²SCAN single point with independent-particle optics (3 atoms, 3,087 k-points, 35 empty bands, spin-polarised): 17 min on 4 vCPUs (AMD EPYC)."]}}